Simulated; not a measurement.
{"series": "Wurtzites with 9 Ca on cation sites and 3 anion vacancies, in a cell of 48 formula units, stress-free", "what_changes": "the host", "about": "These values are gathered from the members' own records, and the series may have further members that aren't given here. A pair of members is compared in the methods that have both. The methods disagree on it if two put it in opposite orders, each by more than any stated margin, and it's otherwise too close to tell if one is within that margin. Signs are counted likewise. A percentage is null where the mean size is within the margin. Agreement between methods doesn't show that they're right.", "quantities": [{"quantity": "the rock salt phase's energy over the wurtzite phase's, in meV per formula unit", "methods_and_checks": ["DFT, from structures that the learned potential PET-MAD proposed. Each semilocal functional has its own relaxations, and any other method is a single point on those of r²SCAN+rVV10. Rock salt's cations are always quasi-random. The nearest checks against measurements follow, for r²SCAN+rVV10. The dopant's share past which rock salt is lower than wurtzite, against where it first appears in films: 33% off on 4 values (mark 25%). This missed our marks. It's 49% against 35 to 40% in AlScN, 37% against 58% in ZnMgO, and 19% against 30% in AlCrN."], "members": [{"member": "AlN", "r²SCAN+rVV10": 259.0, "r²SCAN": 288.7, "PBEsol": 192.9, "LDA": 181.0, "HSE06": 265.4}, {"member": "GaN", "note": "Its own record lists a doubt. In r²SCAN, the rock salt phase distorted past our own limit of 0.40 Å rms.", "r²SCAN+rVV10": 421.5, "PBEsol": 397.0, "LDA": 399.6, "HSE06": 472.9}, {"member": "Al0.75Sc0.25N", "note": "The wurtzite phase isn't kept in PBEsol and LDA. Its own record lists a doubt. In r²SCAN, the rock salt phase distorted past our own limit of 0.40 Å rms.", "r²SCAN+rVV10": 33.7, "HSE06": 50.1}, {"member": "Al0.67Sc0.33N", "note": "The wurtzite phase isn't kept in r²SCAN, PBEsol and LDA. Its own record lists a doubt. In r²SCAN, the rock salt phase distorted past our own limit of 0.40 Å rms.", "r²SCAN+rVV10": 9.3, "HSE06": 25.3}], "agreement": {"margin": 2.0, "all methods": {"on_each_member's_sign": {"agree": 4, "disagree": 0}, "on_each_pair's_order": {"agree": 6, "disagree": 0}}, "HSE06 against r²SCAN+rVV10": {"on_each_member's_sign": {"agree": 4, "disagree": 0}, "on_each_pair's_order": {"agree": 6, "disagree": 0}, "mean_difference": 22.5, "mean_absolute_difference_as_percent_of_the_mean_size": 12.5, "mean_absolute_difference_in_changes_between_members_as_percent_of_their_mean_size": 9.3}, "PBEsol against r²SCAN+rVV10": {"on_each_member's_sign": {"agree": 2, "disagree": 0}, "on_each_pair's_order": {"agree": 1, "disagree": 0}, "mean_difference": -45.3, "mean_absolute_difference_as_percent_of_the_mean_size": 13.3, "mean_absolute_difference_in_changes_between_members_as_percent_of_their_mean_size": 25.6}, "LDA against r²SCAN+rVV10": {"on_each_member's_sign": {"agree": 2, "disagree": 0}, "on_each_pair's_order": {"agree": 1, "disagree": 0}, "mean_difference": -49.9, "mean_absolute_difference_as_percent_of_the_mean_size": 14.7, "mean_absolute_difference_in_changes_between_members_as_percent_of_their_mean_size": 34.5}}}, {"quantity": "the wurtzite phase's gap, in eV", "methods_and_checks": ["DFT, from structures that the learned potential PET-MAD proposed. Each semilocal functional has its own relaxations, and any other method is a single point on those of r²SCAN+rVV10. The gap counts a defect's level. The nearest checks against measurements follow. The HSE06 gap, against AlScN, AlBN, AlYN and ZnMgO films: 12% off on 13 values (mark 10%); the changes are 39% off; 7 of 8 go the right way. This missed our marks."], "members": [{"member": "AlN", "r²SCAN+rVV10": 1.0, "r²SCAN": 1.06, "PBEsol": 0.78, "LDA": 0.77, "HSE06": 1.72}, {"member": "GaN", "r²SCAN+rVV10": 0.65, "r²SCAN": 0.7, "PBEsol": 0.42, "LDA": 0.43, "HSE06": 1.36}, {"member": "Al0.75Sc0.25N", "note": "The wurtzite phase isn't kept in PBEsol and LDA.", "r²SCAN+rVV10": 1.53, "r²SCAN": 1.63, "HSE06": 2.22}, {"member": "Al0.67Sc0.33N", "note": "The wurtzite phase isn't kept in r²SCAN, PBEsol and LDA.", "r²SCAN+rVV10": 1.59, "HSE06": 2.22}], "agreement": {"margin": 0.03, "all methods": {"on_each_member's_sign": {"agree": 4, "disagree": 0}, "on_each_pair's_order": {"agree": 5, "disagree": 0, "too_close_to_tell": 1}}, "HSE06 against r²SCAN+rVV10": {"on_each_member's_sign": {"agree": 4, "disagree": 0}, "on_each_pair's_order": {"agree": 5, "disagree": 0, "too_close_to_tell": 1}, "mean_difference": 0.688, "mean_absolute_difference_as_percent_of_the_mean_size": 57.7, "mean_absolute_difference_in_changes_between_members_as_percent_of_their_mean_size": 8.7}, "r²SCAN against r²SCAN+rVV10": {"on_each_member's_sign": {"agree": 3, "disagree": 0}, "on_each_pair's_order": {"agree": 3, "disagree": 0}, "mean_difference": 0.07, "mean_absolute_difference_as_percent_of_the_mean_size": 6.6, "mean_absolute_difference_in_changes_between_members_as_percent_of_their_mean_size": 5.7}, "PBEsol against r²SCAN+rVV10": {"on_each_member's_sign": {"agree": 2, "disagree": 0}, "on_each_pair's_order": {"agree": 1, "disagree": 0}, "mean_difference": -0.225, "mean_absolute_difference_as_percent_of_the_mean_size": 27.3, "mean_absolute_difference_in_changes_between_members_as_percent_of_their_mean_size": 2.9}, "LDA against r²SCAN+rVV10": {"on_each_member's_sign": {"agree": 2, "disagree": 0}, "on_each_pair's_order": {"agree": 1, "disagree": 0}, "mean_difference": -0.225, "mean_absolute_difference_as_percent_of_the_mean_size": 27.3, "mean_absolute_difference_in_changes_between_members_as_percent_of_their_mean_size": 2.9}}}]}